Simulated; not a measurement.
{"formula": "SrCo12B6", "space_group": "R-3m", "property": "electric field gradients and quadrupole couplings", "method": {"name": "r²SCAN", "program": "dft", "known_error": "In our tests on 74 crystals, none a known magnet or with a U, 83 quadrupole couplings lay typically 10% from the measured ones, but small ones can be far off, and in four salts with nearly degenerate d orbitals Fe's Mössbauer splittings were mostly 1.6 to 3 times too large."}, "notes": ["The gradients are for atoms at rest. Vzz is the tensor's principal value of largest size. A coupling is the size of eQVzz/h, for the isotope's tabulated quadrupole moment Q (Stone, IAEA, INDC(NDS)-0833, 2021). A site's number counts its element's sites in the structure's order.", "The gradients are those of the magnetic state, whose order, uneven filling of the orbitals or slight distortion can give a site a gradient or an asymmetry that the structure's symmetry forbids. Where it makes a site's atoms differ, the largest is given. An NQR line leaves out the hyperfine field of that order, which would split it.", "The remaining notes are on the crystal's structure and ground state.", "r²SCAN puts the magnetic metals Cr, Fe and Co too low in energy beside many of their compounds, so one that has been made can seem unstable, most of all where that element is among its competing phases.", "r²SCAN can give a metal moments that are too large, or that the real one lacks, and can choose the wrong order."], "caution": "Some of these results are doubtful; see the notes after them.", "values": {"sites": {"Sr": {"Vzz_1e21_V_per_m2": 1.09, "asymmetry": 0.0, "isotope": "87Sr", "quadrupole_coupling_size_MHz": 8.06, "highest_NQR_line_MHz": 1.34}, "Co1": {"Vzz_1e21_V_per_m2": -3.19, "asymmetry": 0.85, "isotope": "59Co", "quadrupole_coupling_size_MHz": 32.4, "highest_NQR_line_MHz": 6.4}, "Co2": {"Vzz_1e21_V_per_m2": -3.61, "asymmetry": 0.38, "isotope": "59Co", "quadrupole_coupling_size_MHz": 36.7, "highest_NQR_line_MHz": 7.74}, "B": {"Vzz_1e21_V_per_m2": 0.69, "asymmetry": 0.52, "Vzz_axis": "at 85° to its shortest bond (to Co)", "isotope": "11B", "quadrupole_coupling_size_MHz": 0.681, "highest_NQR_line_MHz": 0.355}}}, "structure": {"cell": {"a": 9.418, "c": 7.434}, "sites": [["Sr", "3a", 0, 0, 0], ["Co", "18g", 0.3669, 0, 0.5], ["Co", "18h", 0.0924, 0.9076, 0.3722], ["B", "18h", 0.1471, 0.8529, 0.6234]], "relaxed_in": "r²SCAN", "starting_structure": "a calculated one from the Alexandria database"}, "ground_state": {"method": "r²SCAN", "program": "dft", "energy_above_hull_meV_per_atom": 22, "magnetic_order": "ferromagnetic"}, "notes_on_the_results": {"notes": ["By Löwdin's projections, B's p orbital along the axis of Vzz holds 0.90 electrons, and the two across it 0.95 each on average. These counts move charge from anions to cations, so they compare only between sites with like neighbours, and to about 0.03 electron. In our tests an imbalance of under 0.2 electron followed the gradient poorly.", "At Sr, Co1 and Co2, a coarser mesh of k-points may change the gradient by up to a quarter, or by 0.04 × 10²¹ V/m² where it is small.", "Where the asymmetry is near 1, Vzz's sign and axis say little."]}, "run_times": {"this_property": ["r²SCAN single point with electric field gradients, 2 runs (19 atoms, spin-polarised): 58 s (540 k-points) and 98 s (11×11×11 k-mesh) on 16 vCPUs (AMD EPYC).", "r²SCAN single point (19 atoms, 1,024 k-points, spin-polarised): 1.7 min on 16 vCPUs (AMD EPYC).", "Together these used 69 vCPU-minutes."]}}